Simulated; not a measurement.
{"material": "amorphous SiO₂/largely crystalline HfO₂ with an oxide layer of 50% Al and 50% Ca", "family": "dipole layers between amorphous silica and largely crystalline hafnia", "design": {"dopant": "Ca", "codopant": "Al", "share": 50}, "added_cations_1e14_per_cm2": {"Al": 3.63, "Ca": 3.63}, "method": "Learned potentials made this structure. NEP89 quenched the two films, and PET-MAD relaxed them, and then, with every mass set to 25 u, melted the middle of the stack at 5000 K, held it at 3200 K for 4.5 ps, cooled it to 1400 K in 9 ps and then to 100 K, and relaxed it. r²SCAN at 500 eV (PAW, Γ point, dipole correction) then relaxed it for up to 12 steps, towards 0.12 eV/Å. Atoms tagged 0 stayed where the potentials put them, and those tagged 2 moved as one body. The undoped stacks' and crystalline oxides' values were calculated beforehand in the DFT code, with the same PAW files. A threshold shift is the vacuum step of a blank, which is the same stack with a layer of HfO₂, less this stack's.", "check_against_measurements": "This method missed its check: for six elements, differences between mean shifts were 0.32 V off, where 0.25 was allowed and predicting no change gives 0.44. That supports a large change's direction, and not its size. The other quantities are unchecked. Measured with Al alone, in other stacks: +40 mV for each 10¹⁴/cm² (Suarez-Segovia et al., IEEE Electron Device Letters), and +0.12 V for 0.56 nm of its oxide (Zheng et al., IEEE Transactions on Electron Devices, 2022). No measured shift was compared for Ca.", "limits": "There is no silicon channel, gate metal or fixed charge, and the layer was put at the interface by hand. The potentials have no explicit long-range electrostatics. PET-MAD's energies favour large dipoles more than r²SCAN's do, so it probably exaggerates differences between layers. The slab's free faces can set its gap. The melt's height is fixed by an assumed volume for each oxide, which the added thickness mostly repeats.", "note": "This is one small glass. Its step scatters from glass to glass by 0.6 to 1.2 V, depending on the layer, so only the mean of many is a prediction. A state's shares are as the DFT code divides it among the atoms, and another division would give other shares.", "zero_of_the_shifts": "The blank only adds HfO₂ to HfO₂, which should shift nothing, yet its vacuum step lies 0.26 ± 0.05 V from that of the stack with no layer, for an unknown cause. So the zero of these shifts is unsure by about that much, and those from the blank were mostly more negative than the measured ones.", "threshold_shift_of_all_cells_V": {"mean": -0.407, "standard_error": 0.08, "cells": 128, "mean_from_the_stack_with_no_layer": -0.143}, "r2SCAN": {"vacuum_step_hafnia_less_silica_eV": -2.14, "slab_gap_eV": 3.796, "highest_filled_state_shares": {"Si": 0.05, "O": 0.95, "Hf": 0.0, "Ca": 0.0, "Al": 0.0}, "lowest_empty_state_shares": {"Si": 0.0, "O": 0.39, "Hf": 0.61, "Ca": 0.0, "Al": 0.0}, "threshold_shift_V": 0.048, "largest_force_left_eV_per_angstrom": 0.076, "dopants": {"Al": {"effective_coordination_number": 4.1, "oxygen_bond_angstrom": 1.797, "share_of_its_oxygens_on_Si": 0.13, "share_of_its_oxygens_on_Hf": 0.8}, "Ca": {"effective_coordination_number": 5.48, "oxygen_bond_angstrom": 2.406, "share_of_its_oxygens_on_Si": 0.65, "share_of_its_oxygens_on_Hf": 0.35}}, "Si_O_Si_bridges": 43, "oxygens_on_one_Si": 11, "O_O_bonds": 0}, "structure_from_the_learned_potentials": {"cell_angstrom": [10.5, 10.5, 29.0], "elements": "Si O Si Si Si O O O O Si O O Si O O O O O Si O O Si O O Si Si O Si O Si O O O O Si O O Si O Si O O O Si Si O Si Si Si O Si O O O Si O O O O O O O O Si O O O O O Si O O O Hf Hf Hf Hf Hf Hf O Hf O Hf O O O O O Hf Hf O O O O Hf O O O Hf O O O O O Hf O O O O Hf Hf Hf Hf O O O O O O O O Hf O Hf O O O Hf O O O O Hf O O O O Hf O Hf O O Hf O Ca O Al O Ca Ca O Al O O O O Ca Al Al O O O", "tags": "111101100011101111100011001001100010010001111001001111000110010000110111121221211111212122211222211112121211212212112211112112211122112222221222111111111111111111", "positions_angstrom": [[7.501, 10.203, 13.457], [6.965, 8.706, 12.957], [6.182, 7.809, 11.839], [2.381, 7.43, 9.718], [8.864, 7.868, 6.594], [0.074, 6.845, 12.866], [2.706, 8.892, 10.287], [5.533, 2.681, 6.931], [7.373, 4.471, 6.291], [2.384, 2.802, 9.147], [2.505, 9.428, 12.771], [9.502, 4.41, 10.428], [5.93, 4.693, 11.778], [10.433, 10.126, 8.822], [4.584, 8.06, 12.09], [8.668, 1.3, 9.975], [9.208, 8.03, 10.638], [3.488, 1.892, 9.914], [8.029, 7.581, 9.686], [9.747, 3.645, 5.642], [7.304, 3.575, 8.735], [9.928, 2.061, 6.022], [6.594, 6.224, 12.144], [7.333, 0.879, 12.377], [4.35, 5.27, 9.051], [6.373, 3.944, 7.442], [1.832, 6.468, 10.918], [0.784, 9.171, 7.81], [3.167, 4.187, 8.932], [1.318, 5.946, 12.396], [0.746, 4.388, 12.243], [6.188, 0.344, 5.912], [8.029, 0.079, 7.758], [1.421, 7.861, 8.495], [10.489, 3.36, 11.195], [2.064, 2.247, 7.683], [4.922, 0.519, 8.265], [2.59, 0.555, 16.181], [10.311, 8.581, 6.673], [8.949, 4.845, 6.424], [3.718, 6.763, 9.13], [9.037, 10.004, 13.858], [5.43, 6.759, 14.795], [8.461, 4.642, 9.23], [4.872, 1.031, 9.859], [1.906, 10.106, 7.127], [2.13, 1.106, 6.55], [7.694, 1.97, 11.203], [5.07, 1.144, 6.765], [5.334, 5.141, 7.782], [3.567, 9.308, 11.585], [6.523, 0.059, 14.763], [6.219, 1.767, 10.317], [7.717, 5.962, 9.727], [7.746, 10.481, 6.152], [3.649, 1.097, 5.966], [9.071, 6.394, 5.919], [5.118, 4.906, 10.42], [7.198, 3.643, 11.666], [9.815, 1.931, 7.651], [0.899, 1.515, 5.552], [4.604, 10.414, 11.033], [9.45, 4.824, 7.981], [9.256, 0.728, 8.59], [8.181, 7.773, 8.079], [7.981, 8.925, 5.712], [5.004, 4.381, 13.032], [1.095, 0.736, 15.599], [8.751, 1.072, 5.435], [5.351, 10.492, 15.887], [6.607, 8.162, 10.319], [1.07, 2.807, 10.115], [1.86, 1.109, 19.909], [7.091, 9.105, 23.136], [1.806, 7.727, 17.992], [8.841, 6.521, 22.037], [5.338, 1.269, 22.034], [0.726, 2.75, 16.554], [5.338, 6.519, 22.038], [8.804, 5.197, 17.817], [7.299, 4.966, 19.419], [3.797, 10.468, 15.201], [7.825, 4.344, 16.253], [3.634, 6.883, 18.262], [1.837, 10.4, 23.506], [5.969, 3.919, 15.62], [0.094, 5.112, 21.558], [4.028, 4.059, 18.664], [0.09, 9.108, 23.137], [1.838, 6.519, 22.042], [0.086, 10.362, 21.553], [9.066, 2.757, 16.366], [7.54, 0.612, 17.812], [3.587, 10.357, 21.55], [0.09, 3.856, 23.139], [7.09, 2.382, 21.747], [1.837, 2.706, 23.562], [5.473, 6.125, 19.82], [5.477, 7.652, 18.121], [8.796, 3.63, 19.847], [8.792, 6.366, 19.912], [8.84, 7.957, 23.564], [10.242, 8.958, 18.027], [5.338, 10.398, 23.507], [6.84, 10.265, 19.455], [0.09, 7.638, 21.747], [0.266, 6.519, 17.996], [6.837, 3.48, 18.046], [8.837, 10.398, 23.511], [3.487, 10.446, 19.458], [8.84, 1.27, 22.036], [3.59, 9.105, 23.135], [0.286, 10.384, 19.421], [1.839, 7.959, 23.565], [5.259, 1.048, 19.888], [5.215, 1.281, 16.843], [7.091, 10.355, 21.551], [3.588, 7.632, 21.749], [5.034, 9.106, 19.419], [7.391, 8.412, 18.827], [1.892, 6.006, 19.872], [4.584, 3.231, 17.017], [0.089, 2.39, 21.744], [8.638, 2.161, 18.384], [10.356, 1.167, 17.911], [7.09, 7.632, 21.748], [8.836, 5.148, 23.508], [8.86, 7.388, 17.841], [8.827, 0.744, 19.956], [6.768, 6.338, 17.192], [5.339, 2.706, 23.561], [3.585, 5.105, 21.555], [0.013, 5.042, 19.391], [8.332, 8.108, 16.057], [7.087, 5.106, 21.553], [3.588, 2.383, 21.747], [5.337, 5.147, 23.511], [3.588, 3.854, 23.138], [8.841, 2.706, 23.564], [1.836, 1.271, 22.033], [5.438, 9.019, 16.614], [5.34, 7.957, 23.562], [7.089, 3.854, 23.136], [1.839, 5.149, 23.518], [8.817, 5.498, 12.581], [3.619, 4.694, 15.73], [4.972, 5.048, 14.618], [9.402, 2.449, 11.958], [10.462, 9.013, 12.22], [9.422, 10.234, 16.06], [1.916, 9.02, 19.63], [2.105, 5.576, 15.306], [0.704, 3.588, 18.329], [2.794, 2.145, 16.665], [2.103, 7.233, 16.03], [2.444, 6.01, 13.585], [3.508, 8.127, 14.352], [7.062, 7.045, 15.404], [3.652, 5.495, 19.579], [8.018, 5.655, 14.788], [2.678, 10.07, 17.501], [0.86, 4.387, 15.538]]}, "structure_after_r2SCAN": {"cell_angstrom": [10.5, 10.5, 29.0], "elements": "Si O Si Si Si O O O O Si O O Si O O O O O Si O O Si O O Si Si O Si O Si O O O O Si O O Si O Si O O O Si Si O Si Si Si O Si O O O Si O O O O O O O O Si O O O O O Si O O O Hf Hf Hf Hf Hf Hf O Hf O Hf O O O O O Hf Hf O O O O Hf O O O Hf O O O O O Hf O O O O Hf Hf Hf Hf O O O O O O O O Hf O Hf O O O Hf O O O O Hf O O O O Hf O Hf O O Hf O Ca O Al O Ca Ca O Al O O O O Ca Al Al O O O", "tags": "111101100011101111100011001001100010010001111001001111000110010000110111121221211111212122211222211112121211212212112211112112211122112222221222111111111111111111", "positions_angstrom": [[7.645, 10.131, 13.355], [6.963, 8.687, 12.892], [6.207, 7.782, 11.768], [2.365, 7.388, 9.708], [8.864, 7.868, 6.594], [0.304, 6.9, 12.888], [2.583, 8.831, 10.39], [5.533, 2.681, 6.931], [7.373, 4.471, 6.291], [2.384, 2.802, 9.147], [2.61, 9.374, 12.843], [9.534, 4.392, 10.403], [6.009, 4.654, 11.708], [10.433, 10.126, 8.822], [4.606, 7.99, 11.997], [8.662, 1.29, 9.96], [9.215, 7.825, 10.713], [3.49, 1.889, 9.917], [8.046, 7.527, 9.668], [9.747, 3.645, 5.642], [7.304, 3.575, 8.735], [9.928, 2.061, 6.022], [6.618, 6.209, 12.087], [7.379, 0.862, 12.372], [4.35, 5.27, 9.051], [6.373, 3.944, 7.442], [1.839, 6.351, 10.842], [0.784, 9.171, 7.81], [3.167, 4.187, 8.932], [1.431, 5.882, 12.368], [0.728, 4.39, 12.237], [6.188, 0.344, 5.912], [8.029, 0.079, 7.758], [1.421, 7.861, 8.495], [10.493, 3.341, 11.202], [2.064, 2.247, 7.683], [4.922, 0.519, 8.265], [2.859, 0.278, 15.936], [10.311, 8.581, 6.673], [8.949, 4.845, 6.424], [3.718, 6.763, 9.13], [9.197, 9.858, 13.634], [5.652, 6.505, 14.761], [8.47, 4.608, 9.223], [4.869, 1.022, 9.851], [1.906, 10.106, 7.127], [2.13, 1.106, 6.55], [7.716, 1.959, 11.19], [5.07, 1.144, 6.765], [5.334, 5.141, 7.782], [3.582, 9.266, 11.589], [6.85, -0.02, 14.777], [6.213, 1.737, 10.338], [7.708, 5.924, 9.714], [7.746, 10.481, 6.152], [3.649, 1.097, 5.966], [9.071, 6.394, 5.919], [5.136, 4.903, 10.398], [7.276, 3.626, 11.554], [9.815, 1.931, 7.651], [0.899, 1.515, 5.552], [4.584, 10.352, 10.969], [9.45, 4.824, 7.981], [9.256, 0.728, 8.59], [8.181, 7.773, 8.079], [7.981, 8.925, 5.712], [5.113, 4.24, 12.946], [1.378, 0.452, 15.324], [8.751, 1.072, 5.435], [5.632, 10.23, 15.814], [6.648, 8.17, 10.265], [1.081, 2.798, 10.123], [2.222, 0.832, 19.653], [7.443, 8.79, 22.88], [2.122, 7.417, 17.832], [9.193, 6.206, 21.781], [5.69, 0.954, 21.778], [1.007, 2.453, 16.261], [5.691, 6.204, 21.782], [9.142, 4.869, 17.528], [7.626, 4.655, 19.146], [4.137, 10.233, 15.026], [8.131, 4.03, 15.976], [3.964, 6.563, 18.055], [2.19, 10.085, 23.249], [6.223, 3.609, 15.445], [0.446, 4.797, 21.301], [4.359, 3.73, 18.494], [0.442, 8.793, 22.88], [2.191, 6.204, 21.785], [0.438, 10.047, 21.296], [9.368, 2.436, 16.102], [7.886, 0.295, 17.555], [3.94, 10.042, 21.294], [0.442, 3.54, 22.882], [7.443, 2.067, 21.49], [2.189, 2.391, 23.306], [5.805, 5.817, 19.593], [5.791, 7.341, 17.93], [9.137, 3.333, 19.588], [9.122, 6.046, 19.646], [9.193, 7.642, 23.308], [10.565, 8.642, 17.835], [5.691, 10.083, 23.251], [7.19, 9.958, 19.209], [0.443, 7.323, 21.49], [0.592, 6.201, 17.783], [7.185, 3.164, 17.796], [9.19, 10.083, 23.255], [3.857, 10.203, 19.168], [9.193, 0.955, 21.78], [3.942, 8.79, 22.879], [0.654, 10.104, 19.157], [2.191, 7.644, 23.309], [5.633, 0.76, 19.668], [5.388, 0.897, 16.914], [7.444, 10.04, 21.295], [3.941, 7.316, 21.493], [5.361, 8.825, 19.181], [7.72, 8.102, 18.621], [2.228, 5.704, 19.632], [4.856, 2.909, 16.848], [0.441, 2.075, 21.487], [8.97, 1.86, 18.132], [10.686, 0.862, 17.646], [7.442, 7.317, 21.491], [9.188, 4.833, 23.252], [9.2, 7.077, 17.632], [9.174, 0.45, 19.699], [7.095, 6.01, 17.038], [5.692, 2.391, 23.304], [3.938, 4.79, 21.299], [0.339, 4.704, 19.133], [8.616, 7.809, 15.863], [7.439, 4.791, 21.296], [3.941, 2.068, 21.491], [5.69, 4.832, 23.254], [3.94, 3.539, 22.882], [9.193, 2.391, 23.308], [2.189, 0.956, 21.777], [5.746, 8.719, 16.425], [5.692, 7.642, 23.305], [7.442, 3.539, 22.88], [2.191, 4.834, 23.261], [8.95, 5.814, 12.285], [3.859, 4.434, 15.631], [5.214, 4.803, 14.552], [9.431, 2.393, 11.935], [10.71, 8.998, 12.084], [9.65, 9.951, 15.839], [2.288, 8.751, 19.408], [2.364, 5.32, 15.158], [1.017, 3.267, 18.056], [3.072, 1.868, 16.406], [2.392, 6.967, 15.883], [2.641, 5.834, 13.455], [3.725, 7.904, 14.251], [7.311, 6.761, 15.28], [3.986, 5.194, 19.361], [8.224, 5.407, 14.557], [2.912, 9.793, 17.26], [1.128, 4.123, 15.319]]}, "run_times": ["melt and quench of 2 cells with the learned potential PET-MAD, 64 runs (162 atoms): 1,917 to 4,628 s each on 4 vCPUs (AMD EPYC, Intel Xeon).", "r²SCAN relaxation, 128 runs (162 atoms): 103 to 1,247 s each on 16 vCPUs (AMD EPYC, Intel Xeon).", "HSE06 single point, 4 runs (162 atoms): 404 to 486 s each on 16 vCPUs (AMD EPYC)."]}